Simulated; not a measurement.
{"formula": "Ni4Cu2Zn", "space_group": "C2/m", "property": "magnetic moments under pressure", "method": {"name": "r²SCAN, from cells of slightly less and more volume with the shape and atoms relaxed, at 0 K", "program": "dft", "known_error": "In our tests of r²SCAN on three strongly magnetic metals, the net moment's fall with pressure was within 12% of the measured one in two of them, but three times too small in YFe₂, and in 29 crystals whose d ln m/d ln V was 1 or more, another meta-GGA found no magnetic order in half, and typically differed by a factor of two in the rest."}, "caution": "The crystal's structure or ground state is in some doubt; see the notes after the results.", "values": {"log_moment_slope_with_log_volume": 2.46, "hydrostatic_bulk_modulus_GPa": 187}, "structure": {"cell": {"a": 7.874, "b": 3.537, "c": 5.599, "beta": 98.27}, "sites": [["Ni", "4i", 0.2843, 0, 0.8597], ["Ni", "4i", 0.4293, 0, 0.286], ["Cu", "4i", 0.1437, 0, 0.4308], ["Zn", "2a", 0, 0, 0]], "relaxed_in": "r²SCAN", "starting_structure": "a calculated one from the Alexandria database"}, "ground_state": {"method": "r²SCAN", "program": "dft", "energy_above_hull_meV_per_atom": 48, "magnetic_order": "ferromagnetic", "kind_of_order_is_decided_in_this_method": false}, "notes_on_the_results": {"notes": ["With 2% less and more volume (steps of 0.02 in ln V), and the shape and atoms relaxed, in the same magnetic order, the pressure changes by +3.93 and −3.56 GPa, which is a bulk modulus of 187 GPa. Each 1% of volume changes a by 0.32%, b by 0.32% and c by 0.35%, and the angles too.", "The integral of the spin density's size, which is 0.27 μB per atom, changes by −4.81% when squeezed and by +5.03% when stretched, so d ln m/d ln V is 2.46. The net moment changes by −0.065 and +0.068 μB per formula unit.", "The remaining notes are on the crystal's structure and ground state.", "The magnetic order is undecided, since the lowest states are too close to rank with confidence. DFT often gives a metal weak moments that the real one lacks, so this one's may not be real."]}, "run_times": {"this_property": ["r²SCAN relaxation in a fixed cell, 9 runs (7 atoms, 1,280 k-points, spin-polarised): from 24 s (3 steps) to 50 s (1 step) on 16 vCPUs, summing to 5.4 min."]}}